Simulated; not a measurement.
{"formula": "SrMg4Au5", "space_group": "P4/mmm", "property": "orbital make-up of the electronic states", "method": {"name": "r²SCAN, with Löwdin's projections of the states", "program": "our DFT code", "known_error": "In our tests on 61 crystals, our DFT code and VASP agreed within 0.05 eV on a centre and 1 point on a share nine times in ten, but another choice of orbitals often changes a share by 10 to 60% of itself, and typically moves a centre by 0.1 eV, or by 0.3 for an early metal's d and 0.7 for a metal's p."}, "notes": ["Our DFT code projects the states on free atoms' orbitals, made orthogonal by Löwdin's method, and our own script averages over energy, so counts and shares are approximate.", "A shell's centre is the mean energy of the middle 80% of its filled states, over all its element's atoms, and its marks are the means around their 10% and 90% points. Its count includes its share of the bonds, so a formally empty shell has one too.", "Energies are from the Fermi level, and states are counted down to −12 eV. A shell may have gaps between its marks, so its centre is a mean and needn't be a level. Weight in a distant band can pull a mark far out, and the centre too.", "Densities of states are of both spins, and are converged to about 5%, except beside narrow peaks and in dips. Those at the Fermi level are averaged over about 0.1 eV, so beside a steep edge they take in its tail.", "The empty d shell of Sr is projected on for the shares, and not for the counts.", "The d shell of Sr is wide enough to take in part of the neighbours' states, so its weight at the Fermi level can be too high.", "These states are calculated without spin–orbit coupling, which would split Au 5d."], "caution": "Some of these results are doubtful; see the notes after them.", "values": {"filled_shells": {"Au 5d": {"electrons_per_atom": 9.8, "centre_eV": -4.94, "lower_mark_eV": -6.0, "upper_mark_eV": -3.9}}, "states_at_the_fermi_level_per_eV_per_atom": 0.35, "mean_states_per_eV_per_atom_in_ranges_from_the_fermi_level": {"−1.5 to 0 eV": 0.28, "−0.3 to 0 eV": 0.34, "0 to 0.3 eV": 0.35, "0 to 1.5 eV": 0.32}, "shares_at_the_fermi_level_percent": {"Sr 4d": 18, "Au 5d": 7, "the rest": 75}, "states_at_the_fermi_level_per_eV_per_atom_of_its_element": {"Sr 4d": 0.63, "Au 5d": 0.051}}, "structure": {"cell": {"a": 3.392, "c": 16.746}, "sites": [["Sr", "1a", 0, 0, 0], ["Mg", "2g", 0, 0, 0.2208], ["Mg", "2g", 0, 0, 0.4076], ["Au", "1d", 0.5, 0.5, 0.5], ["Au", "2h", 0.5, 0.5, 0.1331], ["Au", "2h", 0.5, 0.5, 0.3156]], "relaxed_in": "r²SCAN", "starting_structure": "a calculated one from the Alexandria database"}, "ground_state": {"method": "r²SCAN", "program": "our DFT code", "energy_above_hull_meV_per_atom": 46, "magnetic_order": "none"}, "notes_on_the_results": {"notes": ["Within 1.5 eV of the Fermi level the density of states, per eV and atom and averaged over about 0.1 eV, is highest (0.37) at +0.35 eV. Within 1.5 eV of the Fermi level it is lowest (0.26) at −0.90 eV.", "The rest of the states lies in shells that aren't named, such as most elements' outer s, or in no orbital, as between the atoms. At the Fermi level it is so large that the named shells are a poor description. Most metals' empty p shells aren't projected on, so their neighbours' counts and shares take in part of that weight."]}, "run_times": {"this_property": ["Our DFT code, r²SCAN single point with density of states, 2 runs (10 atoms, 363 k-points, 1,444-point k-mesh for the density of states): 17 to 19 s each on 16 vCPUs (AMD EPYC).", "Of these, the runs added for the analysis of the shells (methods run: r²SCAN) used 5.1 vCPU-minutes.", "Of these, the runs added for the analysis of the Fermi level (methods run: r²SCAN) used 4.5 vCPU-minutes.", "A calculation may also rest on runs that weren't added for it."]}}